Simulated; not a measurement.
{"formula": "Sr2MnMoO6", "space_group": "I4/m", "property": "infrared spectrum", "method": {"name": "r²SCAN+U (U = 1.7 eV on Mn and 2.7 eV on Mo), from the harmonic vibrations at Γ and the Born charges, with those charges from Berry phases, and with the electronic permittivity in HSE06", "program": "dft", "known_error": "In our tests of r²SCAN on 200 measured infrared and Raman lines of 41 crystals, half of the frequencies were within 1.6% and nine in ten within 7%, soft ones worst, but no intensity was compared with a measurement; none of those tests was on a magnet."}, "notes": ["In our tests HSE06's electronic permittivity was 5% below the measured one in MnO, and 7 to 25% below PBEsol+U's in four oxides.", "By symmetry, the optical modes are 3Ag + 3Bg + 3Eg, seen in Raman spectra alone; 4Au + 5Eu, seen in infrared spectra alone; and Bu, seen in neither.", "Only a few kinds of bond are examined in naming a mode's motion, so it may also stretch others.", "The magnetic order has less symmetry than the atoms, and the modes are averaged over its domains, so any splitting that it causes is left out.", "The lines are at their harmonic, transverse frequencies. Stability away from Γ wasn't calculated. Intensities are areas, averaged over directions and for a mole of the formula as it's written. A relative one has the largest as 100, and is null where symmetry forbids the line. Brackets give the direction of the field that is absorbed. Only the main shares of the kinetic energy are given.", "The remaining notes are on the crystal's structure and ground state.", "The gap in r²SCAN+U may be too narrow, but a U on Mo or W can also open a gap in a crystal that is really a metal.", "r²SCAN+U can choose the wrong magnetic order, or give one to a crystal that really has none."], "caution": "The crystal's structure or ground state is in some doubt; see the notes after the results.", "structure": {"cell": {"a": 5.489, "c": 8.206}, "sites": [["Sr", "4d", 0, 0.5, 0.25], ["Mn", "2a", 0, 0, 0], ["Mo", "2b", 0, 0, 0.5], ["O", "4e", 0, 0, 0.2695], ["O", "8h", 0.2008, 0.2904, 0]], "relaxed_in": "r²SCAN+U (U = 1.7 eV on Mn and 2.7 eV on Mo)", "starting_structure": "a calculated one from the Materials Project"}, "values": {"infrared_active_lines": 9, "strongest_line_cm-1": 557, "its_intensity_km_per_mol": 3976, "total_intensity_km_per_mol": 13506, "highest_polar_longitudinal_frequency_cm-1": 778, "lines": [{"frequency_cm-1": 70, "symmetry": "Eg", "relative_intensity": null, "raman_active": true, "kinetic_energy": "O 99%"}, {"frequency_cm-1": 139, "symmetry": "Bg", "relative_intensity": null, "raman_active": true, "kinetic_energy": "Sr 100%"}, {"frequency_cm-1": 143, "symmetry": "Eu (⊥ c)", "relative_intensity": 44, "raman_active": false, "kinetic_energy": "Sr 48%, O 44%"}, {"frequency_cm-1": 144, "symmetry": "Eg", "relative_intensity": null, "raman_active": true, "kinetic_energy": "Sr 99%"}, {"frequency_cm-1": 162, "symmetry": "Au (∥ c)", "relative_intensity": 10, "raman_active": false, "kinetic_energy": "Sr 58%, O 20%, Mo 15%"}, {"frequency_cm-1": 176, "symmetry": "Eu (⊥ c)", "relative_intensity": 45, "raman_active": false, "kinetic_energy": "O 53%, Mo 26%"}, {"frequency_cm-1": 222, "symmetry": "Ag", "relative_intensity": null, "raman_active": true, "kinetic_energy": "O 100%"}, {"frequency_cm-1": 232, "symmetry": "Au (∥ c)", "relative_intensity": 27, "raman_active": false, "kinetic_energy": "Mn 77%, O 21%", "motion": "stretches Mn–O"}, {"frequency_cm-1": 282, "symmetry": "Bu", "relative_intensity": null, "raman_active": false, "kinetic_energy": "O 100%"}, {"frequency_cm-1": 297, "symmetry": "Eu (⊥ c)", "relative_intensity": 31, "raman_active": false, "kinetic_energy": "O 57%, Mo 28%"}, {"frequency_cm-1": 338, "symmetry": "Au (∥ c)", "relative_intensity": 24, "raman_active": false, "kinetic_energy": "O 49%, Mo 49%"}, {"frequency_cm-1": 371, "symmetry": "Eu (⊥ c)", "relative_intensity": 17, "raman_active": false, "kinetic_energy": "Mn 54%, O 28%, Mo 18%"}, {"frequency_cm-1": 393, "symmetry": "Eg", "relative_intensity": null, "raman_active": true, "kinetic_energy": "O 100%"}, {"frequency_cm-1": 418, "symmetry": "Bg", "relative_intensity": null, "raman_active": true, "kinetic_energy": "O 100%"}, {"frequency_cm-1": 533, "symmetry": "Ag", "relative_intensity": null, "raman_active": true, "kinetic_energy": "O 100%", "motion": "stretches Mo–O and Mn–O"}, {"frequency_cm-1": 546, "symmetry": "Bg", "relative_intensity": null, "raman_active": true, "kinetic_energy": "O 100%", "motion": "stretches Mo–O and Mn–O"}, {"frequency_cm-1": 557, "symmetry": "Eu (⊥ c)", "relative_intensity": 100, "raman_active": false, "kinetic_energy": "O 96%", "motion": "stretches Mn–O and Mo–O"}, {"frequency_cm-1": 602, "symmetry": "Au (∥ c)", "relative_intensity": 42, "raman_active": false, "kinetic_energy": "O 87%", "motion": "stretches Mo–O"}, {"frequency_cm-1": 754, "symmetry": "Ag", "relative_intensity": null, "raman_active": true, "kinetic_energy": "O 100%", "motion": "stretches Mo–O and Mn–O"}]}, "ground_state": {"method": "r²SCAN+U", "program": "dft", "energy_above_hull_meV_per_atom": 21, "magnetic_order": "antiferromagnetic"}, "notes_on_the_results": {"notes": ["The Born charges, as means over directions and each element's atoms, are 2.55 for Sr, 4.45 for Mn, 6.81 for Mo and −2.73 for O. A line's dipole needn't follow from the mean Born charges, since their principal values run from 3.42 to 4.96 for Mn and from −4.88 to −1.47 for O.", "The remaining notes are on the crystal's structure and ground state.", "Started from a learned potential's guess instead, DFT relaxes the crystal into another form, with space group I4/m and 12.82 Å³ per atom, which is 17 meV per atom lower.", "The crystal lies 21 meV per atom above another structure of this formula, a measured one (COD 1532956) in space group P2_1/c."]}, "run_times": {"this_property": ["r²SCAN+U finite-difference Γ-point phonons with their ground state (20 atoms, 96 k-points, spin-polarised): 51 min on 16 vCPUs (AMD EPYC).", "r²SCAN+U single point with Berry-phase polarisation, 31 runs (20 atoms, 245 k-points, spin-polarised): 3.6 to 8.1 min each on 16 vCPUs (AMD EPYC), summing to 2.8 h.", "HSE06 single point (20 atoms, 36 k-points, spin-polarised): 28 min on 16 vCPUs (AMD EPYC).", "HSE06 DFPT permittivity and Born charges with their ground state (20 atoms, 36 k-points, spin-polarised): 66 min on 32 vCPUs (AMD EPYC).", "Together these used 101 vCPU-hours."]}}